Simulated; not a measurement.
{"formula": "Sc8C5", "space_group": "C2/m", "property": "orbital make-up of the electronic states", "method": {"name": "r²SCAN, with Löwdin's projections of the states", "program": "our DFT code", "known_error": "In our tests on 61 crystals, our DFT code and VASP agreed within 0.05 eV on a centre and 1 point on a share nine times in ten, but another choice of orbitals often changes a share by 10 to 60% of itself, and typically moves a centre by 0.1 eV, or by 0.3 for an early metal's d and 0.7 for a metal's p."}, "notes": ["Our DFT code projects the states on free atoms' orbitals, made orthogonal by Löwdin's method, and our own script averages over energy, so counts and shares are approximate.", "A shell's centre is the mean energy of the middle 80% of its filled states, over all its element's atoms, and its marks are the means around their 10% and 90% points. Its count includes its share of the bonds, so a formally empty shell has one too.", "Energies are from the Fermi level, and states are counted down to −17 eV. A shell may have gaps between its marks, so its centre is a mean and needn't be a level. Weight in a distant band can pull a mark far out, and the centre too.", "Densities of states are of both spins, and are converged to about 5%, except beside narrow peaks and in dips. Those at the Fermi level are averaged over about 0.1 eV, so beside a steep edge they take in its tail.", "The rest of the states lies in shells that aren't named, such as most elements' outer s, or in no orbital, as between the atoms. Most metals' empty p shells aren't projected on, so their neighbours' counts and shares take in part of that weight.", "The d shell of Sc is wide enough to take in part of the neighbours' states, so its weight in the filled states and at the Fermi level can be too high."], "values": {"filled_shells": {"Sc 3d": {"electrons_per_atom": 1.7, "centre_eV": null, "lower_mark_eV": null, "upper_mark_eV": -0.4}, "C 2p": {"electrons_per_atom": 3.5, "centre_eV": -2.27, "lower_mark_eV": -3.6, "upper_mark_eV": -1.3}}, "states_at_the_fermi_level_per_eV_per_atom": 0.35, "mean_states_per_eV_per_atom_in_ranges_from_the_fermi_level": {"−1.5 to 0 eV": 0.49, "−0.3 to 0 eV": 0.4, "0 to 0.3 eV": 0.54, "0 to 1.5 eV": 0.58}, "shares_at_the_fermi_level_percent": {"Sc 3d": 73, "C 2p": 8, "the rest": 19}, "states_at_the_fermi_level_per_eV_per_atom_of_its_element": {"Sc 3d": 0.42, "C 2p": 0.07}}, "structure": {"cell": {"a": 11.131, "b": 6.609, "c": 7.956, "beta": 133.67}, "sites": [["Sc", "4i", 0.018, 0, 0.3183], ["Sc", "4i", 0.4708, 0, 0.6622], ["Sc", "8j", 0.2196, 0.2363, 0.1657], ["C", "2a", 0, 0, 0], ["C", "4h", 0, 0.255, 0.5], ["C", "4i", 0.2731, 0, 0.0027]], "relaxed_in": "r²SCAN", "starting_structure": "a calculated one from the Alexandria database"}, "ground_state": {"method": "r²SCAN", "program": "our DFT code", "energy_above_hull_meV_per_atom": 60, "magnetic_order": "none"}, "notes_on_the_results": {"notes": ["Part of Sc 3d lies far down, among the s bands, which pull its lower mark down to −7.2 eV, and can pull its centre too, which comes out at −2.23 eV, so neither is given as a value.", "Within 1.5 eV of the Fermi level the density of states, per eV and atom and averaged over about 0.1 eV, is highest (1.39) at −1.40 eV. It stays above half of that from −2.68 to −1.27 eV. Within 1.5 eV of the Fermi level it is lowest (0.14) at −0.85 eV."]}, "run_times": {"this_property": ["Our DFT code, r²SCAN single point with density of states (13 atoms, 7×7×7 k-mesh, 13×13×13 k-mesh for the density of states): 48 s on 16 vCPUs (AMD EPYC)."]}}